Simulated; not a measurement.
{"material": "amorphous B₀.₆Zn₀.₄O₁.₃ on 4H-SiC", "family": "amorphous insulators on GaN and silicon carbide", "design": {"channel": "4H-SiC", "host": "B", "guest": "Zn", "share": 0.4, "nitrogen": 0}, "what": "one periodic stack of amorphous B₀.₆Zn₀.₄O₁.₃ and 4H-SiC(0001), with two interfaces", "formula": "Zn21B32C120H24O81Si120", "method": "Quenched from the melt with the learned potential PET-MAD, and partly relaxed in r²SCAN with the channel's inner planes held. The barriers use this stack's line-up, HSE06 edges for the channel, and dielectric-dependent PBE0 edges for the vibrating glass. The channel is two mirrored halves, whose backs are capped with hydrogen and face each other across a gap.", "check_against_measurements": {"summary": "Barriers for holes were compared with 18 photoemission values from three groups, mostly of simple oxides on GaN. A change of insulator within one group's values was 0.63 eV off, against 1.03 eV for predicting no change, but among the metal oxides alone it was hardly better than predicting no change. Barriers for electrons failed the same check (1.6 eV off, no better than no change), and oxynitrides, the interface's own dipole and the other properties are unchecked.", "properties": {"barrier for holes": {"bar": "missed, with an error in a change of 0.63 eV, where 0.5 was allowed and predicting no change gives 1.03", "least_change_taken_as_resolved": "0.65 eV"}}, "failed": {"barrier for electrons": "an error in a change of 1.63 eV, against a bar of 0.50 and 1.60 for predicting no change"}}, "known_limit": "Against 12 measured cases on GaN and SiC, ten of this method's conduction edges were within about 0.8 eV, as often high as low. MgO's was about 3 eV too low, and that of an oxide of Al and Ti 1.5 eV too high. So a change in the barrier for electrons between insulators was no better than predicting none.", "caveats": ["By our own rule, a cell is partly crystallised if its cations' strongest Bragg peak is over half a perfect crystal's. Glassy ones have 0.15 to 0.4 of it, and some lie between.", "The hybrid's gaps of these glasses can miss those of real films by about 2 eV either way. Silica's is 9.9 eV against a measured 8.9 (Afanas'ev and Stesmans, 2000), and MgO's barriers on GaN are 2.3 eV for holes and 0.1 for electrons, against a measured 1.2 and 2.8 (Supardan and colleagues, 2019)."], "quench_ps": 14.1, "partly_crystallised": false, "strongest_bragg_peak_of_the_cations": 0.157, "barriers_ev": {"electrons": 1.216, "holes": 2.522}, "r2scan_gap_at_one_k_point_ev": 3.002, "largest_force_left_ev_angstrom": 0.272, "structure_from_learned_potential": {"lattice_angstrom": [[9.228, 5.328, 0.0], [-9.228, 5.328, 0.0], [0.0, 0.0, 45.581]], "sites_fractional": [["Si", 0.994, 0.4986, 0.6005], ["Si", 0.1636, 0.8336, 0.6018], ["Si", 0.9954, 0.997, 0.6006], ["Si", 0.1686, 0.3286, 0.6024], ["Si", 0.3288, 0.6655, 0.6024], ["Si", 0.331, 0.1694, 0.6001], ["Si", 0.5006, 0.503, 0.6009], ["Si", 0.6641, 0.8347, 0.6026], ["Si", 0.4945, 0.9988, 0.6021], ["Si", 0.6693, 0.3357, 0.6001], ["Si", 0.8301, 0.6605, 0.6013], ["Si", 0.8318, 0.1639, 0.6019], ["C", 0.1631, 0.6657, 0.5881], ["C", 0.3298, 0.0007, 0.5877], ["C", 0.1633, 0.1638, 0.5866], ["C", 0.3313, 0.4996, 0.5882], ["C", 0.4954, 0.8321, 0.5881], ["C", 0.5007, 0.3349, 0.5876], ["C", 0.6672, 0.6686, 0.5879], ["C", 0.8306, 0.9993, 0.5873], ["C", 0.6645, 0.1653, 0.5882], ["C", 0.8315, 0.498, 0.5854], ["C", 0.9964, 0.8304, 0.588], ["C", 0.0008, 0.3327, 0.5892], ["Si", 0.1662, 0.6667, 0.5463], ["Si", 0.3325, 0.9999, 0.5461], ["Si", 0.1658, 0.1661, 0.5457], ["Si", 0.3329, 0.5001, 0.5464], ["Si", 0.4991, 0.833, 0.5466], ["Si", 0.5004, 0.3339, 0.5459], ["Si", 0.6669, 0.6674, 0.5464], ["Si", 0.8326, 0.9998, 0.5461], ["Si", 0.6663, 0.1661, 0.5463], ["Si", 0.833, 0.4997, 0.5451], ["Si", 0.9993, 0.8326, 0.5463], ["Si", 0.0004, 0.3331, 0.5467], ["C", 0.1667, 0.5, 0.5323], ["C", 0.3333, 0.8333, 0.5323], ["C", 0.1667, 1.0, 0.5323], ["C", 0.3333, 0.3333, 0.5323], ["C", 0.5, 0.6667, 0.5323], ["C", 0.5, 0.1667, 0.5323], ["C", 0.6667, 0.5, 0.5323], ["C", 0.8333, 0.8333, 0.5323], ["C", 0.6667, 1.0, 0.5323], ["C", 0.8333, 0.3333, 0.5323], ["C", 0.0, 0.6667, 0.5323], ["C", 0.0, 0.1667, 0.5323], ["Si", 0.1667, 0.5, 0.4907], ["Si", 0.3333, 0.8333, 0.4907], ["Si", 0.1667, 1.0, 0.4907], ["Si", 0.3333, 0.3333, 0.4907], ["Si", 0.5, 0.6667, 0.4907], ["Si", 0.5, 0.1667, 0.4907], ["Si", 0.6667, 0.5, 0.4907], ["Si", 0.8333, 0.8333, 0.4907], ["Si", 0.6667, 1.0, 0.4907], ["Si", 0.8333, 0.3333, 0.4907], ["Si", 0.0, 0.6667, 0.4907], ["Si", 0.0, 0.1667, 0.4907], ["C", 0.1667, 0.6667, 0.4769], ["C", 0.3333, 0.0, 0.4769], ["C", 0.1667, 0.1667, 0.4769], ["C", 0.3333, 0.5, 0.4769], ["C", 0.5, 0.8333, 0.4769], ["C", 0.5, 0.3333, 0.4769], ["C", 0.6667, 0.6667, 0.4769], ["C", 0.8333, 0.0, 0.4769], ["C", 0.6667, 0.1667, 0.4769], ["C", 0.8333, 0.5, 0.4769], ["C", 0.0, 0.8333, 0.4769], ["C", 0.0, 0.3333, 0.4769], ["Si", 0.1667, 0.6667, 0.4355], ["Si", 0.3333, 0.0, 0.4355], ["Si", 0.1667, 0.1667, 0.4355], ["Si", 0.3333, 0.5, 0.4355], ["Si", 0.5, 0.8333, 0.4355], ["Si", 0.5, 0.3333, 0.4355], ["Si", 0.6667, 0.6667, 0.4355], ["Si", 0.8333, 0.0, 0.4355], ["Si", 0.6667, 0.1667, 0.4355], ["Si", 0.8333, 0.5, 0.4355], ["Si", 0.0, 0.8333, 0.4355], ["Si", 0.0, 0.3333, 0.4355], ["C", 1.0, 0.5, 0.4218], ["C", 0.1667, 0.8333, 0.4218], ["C", 0.0, 0.0, 0.4218], ["C", 0.1667, 0.3333, 0.4218], ["C", 0.3333, 0.6667, 0.4218], ["C", 0.3333, 0.1667, 0.4218], ["C", 0.5, 0.5, 0.4218], ["C", 0.6667, 0.8333, 0.4218], ["C", 0.5, 1.0, 0.4218], ["C", 0.6667, 0.3333, 0.4218], ["C", 0.8333, 0.6667, 0.4218], ["C", 0.8333, 0.1667, 0.4218], ["Si", 1.0, 0.5, 0.3803], ["Si", 0.1667, 0.8333, 0.3803], ["Si", 0.0, 0.0, 0.3803], ["Si", 0.1667, 0.3333, 0.3803], ["Si", 0.3333, 0.6667, 0.3803], ["Si", 0.3333, 0.1667, 0.3803], ["Si", 0.5, 0.5, 0.3803], ["Si", 0.6667, 0.8333, 0.3803], ["Si", 0.5, 1.0, 0.3803], ["Si", 0.6667, 0.3333, 0.3803], ["Si", 0.8333, 0.6667, 0.3803], ["Si", 0.8333, 0.1667, 0.3803], ["C", 0.1667, 0.6667, 0.3664], ["C", 0.3333, 0.0, 0.3664], ["C", 0.1667, 0.1667, 0.3664], ["C", 0.3333, 0.5, 0.3664], ["C", 0.5, 0.8333, 0.3664], ["C", 0.5, 0.3333, 0.3664], ["C", 0.6667, 0.6667, 0.3664], ["C", 0.8333, 0.0, 0.3664], ["C", 0.6667, 0.1667, 0.3664], ["C", 0.8333, 0.5, 0.3664], ["C", 0.0, 0.8333, 0.3664], ["C", 0.0, 0.3333, 0.3664], ["H", 0.1667, 0.6667, 0.343], ["H", 0.3333, 0.0, 0.343], ["H", 0.1667, 0.1667, 0.343], ["H", 0.3333, 0.5, 0.343], ["H", 0.5, 0.8333, 0.343], ["H", 0.5, 0.3333, 0.343], ["H", 0.6667, 0.6667, 0.343], ["H", 0.8333, 0.0, 0.343], ["H", 0.6667, 0.1667, 0.343], ["H", 0.8333, 0.5, 0.343], ["H", 0.0, 0.8333, 0.343], ["H", 0.0, 0.3333, 0.343], ["Si", 0.0056, 0.5006, 0.0014], ["Si", 0.1733, 0.8353, 0.9996], ["Si", 0.0052, 0.0071, 0.9979], ["Si", 0.165, 0.3389, 0.0003], ["Si", 0.3358, 0.6758, 0.0007], ["Si", 0.337, 0.1726, 0.0002], ["Si", 0.5012, 0.5069, 0.9984], ["Si", 0.6722, 0.8458, 0.0003], ["Si", 0.5035, 0.0099, 0.0002], ["Si", 0.6726, 0.3418, 0.0008], ["Si", 0.8347, 0.6657, 0.9995], ["Si", 0.8328, 0.166, 0.0014], ["C", 0.1687, 0.669, 0.0147], ["C", 0.3349, 0.0045, 0.0141], ["C", 0.1699, 0.1736, 0.0132], ["C", 0.3335, 0.5057, 0.0129], ["C", 0.5034, 0.8406, 0.0138], ["C", 0.5042, 0.3408, 0.0133], ["C", 0.6699, 0.674, 0.0124], ["C", 0.8383, 0.0034, 0.0144], ["C", 0.6699, 0.1735, 0.0143], ["C", 0.8395, 0.504, 0.0145], ["C", 0.0033, 0.8362, 0.0113], ["C", 0.9989, 0.3326, 0.0147], ["Si", 0.167, 0.6671, 0.0557], ["Si", 0.3335, 0.0007, 0.0552], ["Si", 0.167, 0.1678, 0.0549], ["Si", 0.3334, 0.5008, 0.0549], ["Si", 0.5006, 0.8345, 0.0553], ["Si", 0.5006, 0.3347, 0.0549], ["Si", 0.6672, 0.6681, 0.0546], ["Si", 0.8343, 0.0001, 0.0554], ["Si", 0.667, 0.1679, 0.0555], ["Si", 0.8345, 0.5007, 0.0556], ["Si", 0.0006, 0.834, 0.0542], ["Si", 0.9996, 0.3327, 0.0558], ["C", 0.1667, 0.5, 0.0689], ["C", 0.3333, 0.8333, 0.0689], ["C", 0.1667, 1.0, 0.0689], ["C", 0.3333, 0.3333, 0.0689], ["C", 0.5, 0.6667, 0.0689], ["C", 0.5, 0.1667, 0.0689], ["C", 0.6667, 0.5, 0.0689], ["C", 0.8333, 0.8333, 0.0689], ["C", 0.6667, 1.0, 0.0689], ["C", 0.8333, 0.3333, 0.0689], ["C", 0.0, 0.6667, 0.0689], ["C", 0.0, 0.1667, 0.0689], ["Si", 0.1667, 0.5, 0.1105], ["Si", 0.3333, 0.8333, 0.1105], ["Si", 0.1667, 1.0, 0.1105], ["Si", 0.3333, 0.3333, 0.1105], ["Si", 0.5, 0.6667, 0.1105], ["Si", 0.5, 0.1667, 0.1105], ["Si", 0.6667, 0.5, 0.1105], ["Si", 0.8333, 0.8333, 0.1105], ["Si", 0.6667, 1.0, 0.1105], ["Si", 0.8333, 0.3333, 0.1105], ["Si", 0.0, 0.6667, 0.1105], ["Si", 0.0, 0.1667, 0.1105], ["C", 0.1667, 0.6667, 0.1243], ["C", 0.3333, 0.0, 0.1243], ["C", 0.1667, 0.1667, 0.1243], ["C", 0.3333, 0.5, 0.1243], ["C", 0.5, 0.8333, 0.1243], ["C", 0.5, 0.3333, 0.1243], ["C", 0.6667, 0.6667, 0.1243], ["C", 0.8333, 0.0, 0.1243], ["C", 0.6667, 0.1667, 0.1243], ["C", 0.8333, 0.5, 0.1243], ["C", 0.0, 0.8333, 0.1243], ["C", 0.0, 0.3333, 0.1243], ["Si", 0.1667, 0.6667, 0.1657], ["Si", 0.3333, 0.0, 0.1657], ["Si", 0.1667, 0.1667, 0.1657], ["Si", 0.3333, 0.5, 0.1657], ["Si", 0.5, 0.8333, 0.1657], ["Si", 0.5, 0.3333, 0.1657], ["Si", 0.6667, 0.6667, 0.1657], ["Si", 0.8333, 0.0, 0.1657], ["Si", 0.6667, 0.1667, 0.1657], ["Si", 0.8333, 0.5, 0.1657], ["Si", 0.0, 0.8333, 0.1657], ["Si", 0.0, 0.3333, 0.1657], ["C", 1.0, 0.5, 0.1794], ["C", 0.1667, 0.8333, 0.1794], ["C", 0.0, 0.0, 0.1794], ["C", 0.1667, 0.3333, 0.1794], ["C", 0.3333, 0.6667, 0.1794], ["C", 0.3333, 0.1667, 0.1794], ["C", 0.5, 0.5, 0.1794], ["C", 0.6667, 0.8333, 0.1794], ["C", 0.5, 1.0, 0.1794], ["C", 0.6667, 0.3333, 0.1794], ["C", 0.8333, 0.6667, 0.1794], ["C", 0.8333, 0.1667, 0.1794], ["Si", 1.0, 0.5, 0.221], ["Si", 0.1667, 0.8333, 0.221], ["Si", 0.0, 0.0, 0.221], ["Si", 0.1667, 0.3333, 0.221], ["Si", 0.3333, 0.6667, 0.221], ["Si", 0.3333, 0.1667, 0.221], ["Si", 0.5, 0.5, 0.221], ["Si", 0.6667, 0.8333, 0.221], ["Si", 0.5, 1.0, 0.221], ["Si", 0.6667, 0.3333, 0.221], ["Si", 0.8333, 0.6667, 0.221], ["Si", 0.8333, 0.1667, 0.221], ["C", 0.1667, 0.6667, 0.2348], ["C", 0.3333, 0.0, 0.2348], ["C", 0.1667, 0.1667, 0.2348], ["C", 0.3333, 0.5, 0.2348], ["C", 0.5, 0.8333, 0.2348], ["C", 0.5, 0.3333, 0.2348], ["C", 0.6667, 0.6667, 0.2348], ["C", 0.8333, 0.0, 0.2348], ["C", 0.6667, 0.1667, 0.2348], ["C", 0.8333, 0.5, 0.2348], ["C", 0.0, 0.8333, 0.2348], ["C", 0.0, 0.3333, 0.2348], ["H", 0.1667, 0.6667, 0.2583], ["H", 0.3333, 0.0, 0.2583], ["H", 0.1667, 0.1667, 0.2583], ["H", 0.3333, 0.5, 0.2583], ["H", 0.5, 0.8333, 0.2583], ["H", 0.5, 0.3333, 0.2583], ["H", 0.6667, 0.6667, 0.2583], ["H", 0.8333, 0.0, 0.2583], ["H", 0.6667, 0.1667, 0.2583], ["H", 0.8333, 0.5, 0.2583], ["H", 0.0, 0.8333, 0.2583], ["H", 0.0, 0.3333, 0.2583], ["O", 0.3972, 0.2765, 0.8604], ["O", 0.1522, 0.1247, 0.6732], ["O", 0.459, 0.0904, 0.8268], ["O", 0.4981, 0.5198, 0.9634], ["B", 0.6059, 0.2938, 0.7434], ["B", 0.1327, 0.1201, 0.8845], ["B", 0.7586, 0.2884, 0.8565], ["O", 0.9018, 0.0705, 0.7869], ["Zn", 0.5102, 0.6795, 0.9442], ["Zn", 0.5015, 0.8058, 0.66], ["B", 0.2517, 0.5269, 0.8551], ["Zn", 0.5596, 0.5032, 0.7704], ["B", 0.0583, 0.8009, 0.7991], ["B", 0.8381, 0.5977, 0.9009], ["B", 0.3865, 0.1401, 0.7161], ["O", 0.8169, 0.2341, 0.7746], ["O", 0.3767, 0.796, 0.7962], ["B", 0.3841, 0.8425, 0.7692], ["O", 0.4672, 0.9814, 0.7585], ["Zn", 0.1491, 0.6589, 0.6578], ["B", 0.8848, 0.189, 0.7938], ["O", 0.8265, 0.6249, 0.6363], ["O", 0.7306, 0.0376, 0.7398], ["B", 0.8307, 0.5009, 0.6474], ["B", 0.9193, 0.5826, 0.6987], ["Zn", 0.2842, 0.0059, 0.6594], ["Zn", 0.1184, 0.7447, 0.7358], ["O", 0.3175, 0.1273, 0.7823], ["O", 0.543, 0.7374, 0.905], ["O", 0.1189, 0.797, 0.7739], ["Zn", 0.5149, 0.91, 0.9008], ["O", 0.8178, 0.8058, 0.8574], ["O", 0.936, 0.2654, 0.8186], ["B", 0.0701, 0.4105, 0.9489], ["O", 0.714, 0.0352, 0.9205], ["O", 0.9068, 0.0698, 0.677], ["Zn", 0.0049, 0.8248, 0.8585], ["O", 0.6624, 0.1421, 0.8583], ["O", 0.9647, 0.6579, 0.8857], ["O", 0.7262, 0.3783, 0.8401], ["Zn", 0.8843, 0.2021, 0.9024], ["B", 0.3887, 0.2349, 0.889], ["Zn", 0.0605, 0.4839, 0.8073], ["O", 0.0221, 0.1513, 0.8827], ["Zn", 0.7867, 0.9036, 0.7558], ["B", 0.0136, 0.062, 0.6621], ["O", 0.1652, 0.8333, 0.6381], ["B", 0.0418, 0.0856, 0.7892], ["O", 0.0125, 0.024, 0.9629], ["O", 0.6734, 0.8788, 0.9634], ["O", 0.6924, 0.0868, 0.6804], ["O", 0.5049, 0.5117, 0.6362], ["O", 0.4273, 0.8057, 0.6989], ["B", 0.7153, 0.6971, 0.8716], ["O", 0.8683, 0.6086, 0.7248], ["O", 0.166, 0.5851, 0.8494], ["O", 0.421, 0.0875, 0.6915], ["O", 0.97, 0.5047, 0.6368], ["O", 0.0871, 0.0593, 0.7633], ["Zn", 0.5125, 0.4443, 0.8376], ["B", 0.2956, 0.7953, 0.9491], ["B", 0.7502, 0.1651, 0.7492], ["O", 0.9873, 0.9895, 0.6361], ["Zn", 0.2704, 0.0924, 0.8293], ["O", 0.722, 0.5686, 0.8168], ["O", 0.4887, 0.273, 0.727], ["O", 0.6884, 0.364, 0.9645], ["O", 0.3389, 0.1766, 0.9647], ["O", 0.6271, 0.5706, 0.7276], ["O", 0.8245, 0.4933, 0.6786], ["O", 0.1125, 0.1266, 0.8149], ["O", 0.933, 0.5517, 0.8107], ["B", 0.8027, 0.4973, 0.8221], ["O", 0.0486, 0.3962, 0.9198], ["O", 0.1992, 0.8241, 0.9644], ["B", 0.7826, 0.7017, 0.8], ["O", 0.6913, 0.7173, 0.7821], ["O", 0.6838, 0.2289, 0.733], ["O", 0.6981, 0.3575, 0.6367], ["O", 0.8774, 0.3357, 0.8737], ["O", 0.4808, 0.0027, 0.6378], ["B", 0.7717, 0.4965, 0.9503], ["Zn", 0.0458, 0.2136, 0.843], ["Zn", 0.5573, 0.0058, 0.7149], ["O", 0.3306, 0.5676, 0.8806], ["Zn", 0.501, 0.1372, 0.786], ["O", 0.3608, 0.3558, 0.6748], ["O", 0.1377, 0.845, 0.8255], ["O", 0.2538, 0.4229, 0.8375], ["Zn", 0.6021, 0.1812, 0.661], ["O", 0.5137, 0.0237, 0.9651], ["O", 0.1453, 0.0222, 0.8683], ["B", 0.5311, 0.6022, 0.713], ["O", 0.3293, 0.1831, 0.6362], ["O", 0.1443, 0.3459, 0.9633], ["O", 0.339, 0.6994, 0.964], ["Zn", 0.473, 0.1412, 0.9406], ["O", 0.0217, 0.4866, 0.9657], ["O", 0.3378, 0.8391, 0.9223], ["B", 0.4776, 0.642, 0.8829], ["O", 0.9261, 0.7997, 0.8009], ["B", 0.2901, 0.4455, 0.8058], ["B", 0.2542, 0.2487, 0.6556], ["Zn", 0.1787, 0.1747, 0.944], ["O", 0.833, 0.1659, 0.6376], ["O", 0.5643, 0.6272, 0.8621], ["O", 0.8191, 0.1442, 0.9655], ["Zn", 0.2946, 0.8026, 0.8323], ["O", 0.6619, 0.8447, 0.6376], ["O", 0.821, 0.6285, 0.9641], ["O", 0.3076, 0.7385, 0.745], ["O", 0.5268, 0.604, 0.6833], ["O", 0.2591, 0.0579, 0.7309], ["B", 0.3905, 0.7223, 0.7235], ["O", 0.4848, 0.2152, 0.9036], ["O", 0.2016, 0.4602, 0.7879], ["Zn", 0.0364, 0.5233, 0.8877], ["O", 0.6252, 0.3538, 0.7704], ["O", 0.2506, 0.2058, 0.9036], ["O", 0.8111, 0.4943, 0.9222], ["B", 0.4617, 0.4854, 0.6644], ["O", 0.0691, 0.6535, 0.697], ["O", 0.4481, 0.9196, 0.8614], ["O", 0.1829, 0.3093, 0.6376], ["O", 0.8328, 0.812, 0.7255], ["O", 0.7271, 0.6226, 0.8953], ["O", 0.4469, 0.6342, 0.7305], ["B", 0.2268, 0.0831, 0.7596], ["B", 0.8072, 0.0994, 0.6649], ["B", 0.7805, 0.6723, 0.7254], ["O", 0.3177, 0.6669, 0.6387], ["B", 0.5228, 0.0534, 0.8484], ["B", 0.7299, 0.0194, 0.9496], ["O", 0.4166, 0.4461, 0.8008]]}, "structure_after_r2scan": {"lattice_angstrom": [[9.228, 5.328, 0.0], [-9.228, 5.328, 0.0], [0.0, 0.0, 45.581]], "sites_fractional": [["Si", 0.9965, 0.4991, 0.6001], ["Si", 0.1653, 0.8323, 0.6014], ["Si", 0.9982, 0.9965, 0.6002], ["Si", 0.1714, 0.3281, 0.6025], ["Si", 0.3304, 0.6647, 0.6021], ["Si", 0.3313, 0.1669, 0.5998], ["Si", 0.5015, 0.5019, 0.6005], ["Si", 0.6656, 0.8346, 0.6025], ["Si", 0.4969, 0.0008, 0.6013], ["Si", 0.6717, 0.3382, 0.5993], ["Si", 0.8327, 0.6622, 0.6009], ["Si", 0.8349, 0.1637, 0.6014], ["C", 0.1652, 0.6651, 0.5878], ["C", 0.3312, 0.9998, 0.5872], ["C", 0.1648, 0.1635, 0.5864], ["C", 0.333, 0.4993, 0.588], ["C", 0.4973, 0.8328, 0.5883], ["C", 0.5012, 0.334, 0.5876], ["C", 0.668, 0.6681, 0.5879], ["C", 0.8325, 0.9987, 0.5873], ["C", 0.668, 0.1669, 0.588], ["C", 0.8341, 0.4997, 0.5851], ["C", 0.9986, 0.8305, 0.5876], ["C", 0.0029, 0.3326, 0.5893], ["Si", 0.1665, 0.6665, 0.5462], ["Si", 0.3325, 0.9996, 0.5459], ["Si", 0.166, 0.166, 0.5456], ["Si", 0.3331, 0.5, 0.5464], ["Si", 0.4993, 0.833, 0.5466], ["Si", 0.5003, 0.3336, 0.5459], ["Si", 0.6672, 0.6674, 0.5463], ["Si", 0.8328, 0.9996, 0.5461], ["Si", 0.6669, 0.1664, 0.5462], ["Si", 0.8335, 0.5001, 0.5449], ["Si", 0.9997, 0.8326, 0.5461], ["Si", 0.001, 0.3331, 0.5467], ["C", 0.1667, 0.5, 0.5323], ["C", 0.3333, 0.8333, 0.5323], ["C", 0.1667, 1.0, 0.5323], ["C", 0.3333, 0.3333, 0.5323], ["C", 0.5, 0.6667, 0.5323], ["C", 0.5, 0.1667, 0.5323], ["C", 0.6667, 0.5, 0.5323], ["C", 0.8333, 0.8333, 0.5323], ["C", 0.6667, 1.0, 0.5323], ["C", 0.8333, 0.3333, 0.5323], ["C", 0.0, 0.6667, 0.5323], ["C", 0.0, 0.1667, 0.5323], ["Si", 0.1667, 0.5, 0.4907], ["Si", 0.3333, 0.8333, 0.4907], ["Si", 0.1667, 1.0, 0.4907], ["Si", 0.3333, 0.3333, 0.4907], ["Si", 0.5, 0.6667, 0.4907], ["Si", 0.5, 0.1667, 0.4907], ["Si", 0.6667, 0.5, 0.4907], ["Si", 0.8333, 0.8333, 0.4907], ["Si", 0.6667, 1.0, 0.4907], ["Si", 0.8333, 0.3333, 0.4907], ["Si", 0.0, 0.6667, 0.4907], ["Si", 0.0, 0.1667, 0.4907], ["C", 0.1667, 0.6667, 0.4769], ["C", 0.3333, 0.0, 0.4769], ["C", 0.1667, 0.1667, 0.4769], ["C", 0.3333, 0.5, 0.4769], ["C", 0.5, 0.8333, 0.4769], ["C", 0.5, 0.3333, 0.4769], ["C", 0.6667, 0.6667, 0.4769], ["C", 0.8333, 0.0, 0.4769], ["C", 0.6667, 0.1667, 0.4769], ["C", 0.8333, 0.5, 0.4769], ["C", 0.0, 0.8333, 0.4769], ["C", 0.0, 0.3333, 0.4769], ["Si", 0.1667, 0.6667, 0.4355], ["Si", 0.3333, 0.0, 0.4355], ["Si", 0.1667, 0.1667, 0.4355], ["Si", 0.3333, 0.5, 0.4355], ["Si", 0.5, 0.8333, 0.4355], ["Si", 0.5, 0.3333, 0.4355], ["Si", 0.6667, 0.6667, 0.4355], ["Si", 0.8333, 0.0, 0.4355], ["Si", 0.6667, 0.1667, 0.4355], ["Si", 0.8333, 0.5, 0.4355], ["Si", 0.0, 0.8333, 0.4355], ["Si", 0.0, 0.3333, 0.4355], ["C", 1.0, 0.5, 0.4218], ["C", 0.1667, 0.8333, 0.4218], ["C", 0.0, 0.0, 0.4218], ["C", 0.1667, 0.3333, 0.4218], ["C", 0.3333, 0.6667, 0.4218], ["C", 0.3333, 0.1667, 0.4218], ["C", 0.5, 0.5, 0.4218], ["C", 0.6667, 0.8333, 0.4218], ["C", 0.5, 1.0, 0.4218], ["C", 0.6667, 0.3333, 0.4218], ["C", 0.8333, 0.6667, 0.4218], ["C", 0.8333, 0.1667, 0.4218], ["Si", 1.0, 0.5, 0.3803], ["Si", 0.1667, 0.8333, 0.3803], ["Si", 0.0, 0.0, 0.3803], ["Si", 0.1667, 0.3333, 0.3803], ["Si", 0.3333, 0.6667, 0.3803], ["Si", 0.3333, 0.1667, 0.3803], ["Si", 0.5, 0.5, 0.3803], ["Si", 0.6667, 0.8333, 0.3803], ["Si", 0.5, 1.0, 0.3803], ["Si", 0.6667, 0.3333, 0.3803], ["Si", 0.8333, 0.6667, 0.3803], ["Si", 0.8333, 0.1667, 0.3803], ["C", 0.1667, 0.6667, 0.3664], ["C", 0.3333, 0.0, 0.3664], ["C", 0.1667, 0.1667, 0.3664], ["C", 0.3333, 0.5, 0.3664], ["C", 0.5, 0.8333, 0.3664], ["C", 0.5, 0.3333, 0.3664], ["C", 0.6667, 0.6667, 0.3664], ["C", 0.8333, 0.0, 0.3664], ["C", 0.6667, 0.1667, 0.3664], ["C", 0.8333, 0.5, 0.3664], ["C", 0.0, 0.8333, 0.3664], ["C", 0.0, 0.3333, 0.3664], ["H", 0.1667, 0.6667, 0.343], ["H", 0.3333, 0.0, 0.343], ["H", 0.1667, 0.1667, 0.343], ["H", 0.3333, 0.5, 0.343], ["H", 0.5, 0.8333, 0.343], ["H", 0.5, 0.3333, 0.343], ["H", 0.6667, 0.6667, 0.343], ["H", 0.8333, 0.0, 0.343], ["H", 0.6667, 0.1667, 0.343], ["H", 0.8333, 0.5, 0.343], ["H", 0.0, 0.8333, 0.343], ["H", 0.0, 0.3333, 0.343], ["Si", 0.004, 0.4974, 0.0012], ["Si", 0.1714, 0.8324, 0.9995], ["Si", 0.0029, 0.0034, 0.9978], ["Si", 0.1641, 0.336, 0.0006], ["Si", 0.3339, 0.6725, 0.001], ["Si", 0.3356, 0.1696, 0.0004], ["Si", 0.4993, 0.5027, 0.9986], ["Si", 0.6698, 0.841, 0.0009], ["Si", 0.5017, 0.006, 0.0001], ["Si", 0.6698, 0.3377, 0.0015], ["Si", 0.8324, 0.6619, 0.9993], ["Si", 0.8305, 0.1622, 0.0013], ["C", 0.1666, 0.6661, 0.0147], ["C", 0.3333, 0.0016, 0.014], ["C", 0.1683, 0.1705, 0.0132], ["C", 0.3324, 0.503, 0.013], ["C", 0.5016, 0.8374, 0.0141], ["C", 0.5022, 0.3374, 0.0137], ["C", 0.6684, 0.6702, 0.0124], ["C", 0.8366, 0.0004, 0.0145], ["C", 0.6682, 0.1702, 0.0143], ["C", 0.8381, 0.501, 0.0144], ["C", 0.0013, 0.8329, 0.0111], ["C", 0.9972, 0.3295, 0.0146], ["Si", 0.1665, 0.6665, 0.0556], ["Si", 0.3332, 0.0001, 0.0551], ["Si", 0.1667, 0.1673, 0.0549], ["Si", 0.3331, 0.5004, 0.0549], ["Si", 0.5001, 0.8341, 0.0553], ["Si", 0.5002, 0.3341, 0.0551], ["Si", 0.6671, 0.6675, 0.0546], ["Si", 0.8342, 0.9998, 0.0554], ["Si", 0.6667, 0.1673, 0.0555], ["Si", 0.8345, 0.5002, 0.0555], ["Si", 0.0001, 0.8332, 0.0541], ["Si", 0.9991, 0.3321, 0.0557], ["C", 0.1667, 0.5, 0.0689], ["C", 0.3333, 0.8333, 0.0689], ["C", 0.1667, 1.0, 0.0689], ["C", 0.3333, 0.3333, 0.0689], ["C", 0.5, 0.6667, 0.0689], ["C", 0.5, 0.1667, 0.0689], ["C", 0.6667, 0.5, 0.0689], ["C", 0.8333, 0.8333, 0.0689], ["C", 0.6667, 1.0, 0.0689], ["C", 0.8333, 0.3333, 0.0689], ["C", 0.0, 0.6667, 0.0689], ["C", 0.0, 0.1667, 0.0689], ["Si", 0.1667, 0.5, 0.1105], ["Si", 0.3333, 0.8333, 0.1105], ["Si", 0.1667, 1.0, 0.1105], ["Si", 0.3333, 0.3333, 0.1105], ["Si", 0.5, 0.6667, 0.1105], ["Si", 0.5, 0.1667, 0.1105], ["Si", 0.6667, 0.5, 0.1105], ["Si", 0.8333, 0.8333, 0.1105], ["Si", 0.6667, 1.0, 0.1105], ["Si", 0.8333, 0.3333, 0.1105], ["Si", 0.0, 0.6667, 0.1105], ["Si", 0.0, 0.1667, 0.1105], ["C", 0.1667, 0.6667, 0.1243], ["C", 0.3333, 0.0, 0.1243], ["C", 0.1667, 0.1667, 0.1243], ["C", 0.3333, 0.5, 0.1243], ["C", 0.5, 0.8333, 0.1243], ["C", 0.5, 0.3333, 0.1243], ["C", 0.6667, 0.6667, 0.1243], ["C", 0.8333, 0.0, 0.1243], ["C", 0.6667, 0.1667, 0.1243], ["C", 0.8333, 0.5, 0.1243], ["C", 0.0, 0.8333, 0.1243], ["C", 0.0, 0.3333, 0.1243], ["Si", 0.1667, 0.6667, 0.1657], ["Si", 0.3333, 0.0, 0.1657], ["Si", 0.1667, 0.1667, 0.1657], ["Si", 0.3333, 0.5, 0.1657], ["Si", 0.5, 0.8333, 0.1657], ["Si", 0.5, 0.3333, 0.1657], ["Si", 0.6667, 0.6667, 0.1657], ["Si", 0.8333, 0.0, 0.1657], ["Si", 0.6667, 0.1667, 0.1657], ["Si", 0.8333, 0.5, 0.1657], ["Si", 0.0, 0.8333, 0.1657], ["Si", 0.0, 0.3333, 0.1657], ["C", 1.0, 0.5, 0.1794], ["C", 0.1667, 0.8333, 0.1794], ["C", 0.0, 0.0, 0.1794], ["C", 0.1667, 0.3333, 0.1794], ["C", 0.3333, 0.6667, 0.1794], ["C", 0.3333, 0.1667, 0.1794], ["C", 0.5, 0.5, 0.1794], ["C", 0.6667, 0.8333, 0.1794], ["C", 0.5, 1.0, 0.1794], ["C", 0.6667, 0.3333, 0.1794], ["C", 0.8333, 0.6667, 0.1794], ["C", 0.8333, 0.1667, 0.1794], ["Si", 1.0, 0.5, 0.221], ["Si", 0.1667, 0.8333, 0.221], ["Si", 0.0, 0.0, 0.221], ["Si", 0.1667, 0.3333, 0.221], ["Si", 0.3333, 0.6667, 0.221], ["Si", 0.3333, 0.1667, 0.221], ["Si", 0.5, 0.5, 0.221], ["Si", 0.6667, 0.8333, 0.221], ["Si", 0.5, 1.0, 0.221], ["Si", 0.6667, 0.3333, 0.221], ["Si", 0.8333, 0.6667, 0.221], ["Si", 0.8333, 0.1667, 0.221], ["C", 0.1667, 0.6667, 0.2348], ["C", 0.3333, 0.0, 0.2348], ["C", 0.1667, 0.1667, 0.2348], ["C", 0.3333, 0.5, 0.2348], ["C", 0.5, 0.8333, 0.2348], ["C", 0.5, 0.3333, 0.2348], ["C", 0.6667, 0.6667, 0.2348], ["C", 0.8333, 0.0, 0.2348], ["C", 0.6667, 0.1667, 0.2348], ["C", 0.8333, 0.5, 0.2348], ["C", 0.0, 0.8333, 0.2348], ["C", 0.0, 0.3333, 0.2348], ["H", 0.1667, 0.6667, 0.2583], ["H", 0.3333, 0.0, 0.2583], ["H", 0.1667, 0.1667, 0.2583], ["H", 0.3333, 0.5, 0.2583], ["H", 0.5, 0.8333, 0.2583], ["H", 0.5, 0.3333, 0.2583], ["H", 0.6667, 0.6667, 0.2583], ["H", 0.8333, 0.0, 0.2583], ["H", 0.6667, 0.1667, 0.2583], ["H", 0.8333, 0.5, 0.2583], ["H", 0.0, 0.8333, 0.2583], ["H", 0.0, 0.3333, 0.2583], ["O", 0.385, 0.2516, 0.8602], ["O", 0.1526, 0.124, 0.6739], ["O", 0.4362, 0.0506, 0.8302], ["O", 0.4951, 0.5109, 0.9634], ["B", 0.5732, 0.2431, 0.7453], ["B", 0.1238, 0.0948, 0.8866], ["B", 0.7377, 0.2502, 0.8585], ["O", 0.8736, 0.0215, 0.7878], ["Zn", 0.5031, 0.6703, 0.9451], ["Zn", 0.5035, 0.7497, 0.6615], ["B", 0.244, 0.5024, 0.8557], ["Zn", 0.5424, 0.4643, 0.7701], ["B", 0.0434, 0.7603, 0.8], ["B", 0.8251, 0.577, 0.9001], ["B", 0.3558, 0.0793, 0.7196], ["O", 0.7568, 0.1588, 0.7791], ["O", 0.3532, 0.7323, 0.7986], ["B", 0.3742, 0.8017, 0.7733], ["O", 0.4528, 0.9439, 0.7663], ["Zn", 0.1545, 0.6592, 0.6579], ["B", 0.8431, 0.1294, 0.7965], ["O", 0.8325, 0.6299, 0.636], ["O", 0.6967, 0.9845, 0.7395], ["B", 0.8387, 0.508, 0.6471], ["B", 0.927, 0.5789, 0.6992], ["Zn", 0.311, 0.0027, 0.6573], ["Zn", 0.1378, 0.7517, 0.7356], ["O", 0.2969, 0.0879, 0.7856], ["O", 0.5376, 0.7188, 0.9053], ["O", 0.1092, 0.7577, 0.7756], ["Zn", 0.5081, 0.8921, 0.9025], ["O", 0.8081, 0.791, 0.8564], ["O", 0.8986, 0.2087, 0.8209], ["B", 0.0658, 0.4016, 0.9493], ["O", 0.7037, 0.0192, 0.9213], ["O", 0.9048, 0.0551, 0.6765], ["Zn", 0.9919, 0.7992, 0.8591], ["O", 0.6418, 0.1036, 0.8612], ["O", 0.951, 0.6316, 0.8849], ["O", 0.7041, 0.335, 0.841], ["Zn", 0.8784, 0.1845, 0.9058], ["B", 0.3829, 0.218, 0.8893], ["Zn", 0.0362, 0.4354, 0.8098], ["O", 0.0083, 0.1198, 0.8859], ["Zn", 0.754, 0.8546, 0.7572], ["B", 0.0169, 0.0548, 0.6621], ["O", 0.1711, 0.831, 0.6375], ["B", 0.0144, 0.0397, 0.7914], ["O", 0.009, 0.0186, 0.9627], ["O", 0.6686, 0.8691, 0.964], ["O", 0.7023, 0.0884, 0.6808], ["O", 0.5071, 0.511, 0.6361], ["O", 0.4269, 0.7726, 0.6989], ["B", 0.7042, 0.6806, 0.8702], ["O", 0.8726, 0.5931, 0.7258], ["O", 0.1425, 0.5411, 0.8501], ["O", 0.3916, 0.0276, 0.6957], ["O", 0.9745, 0.5075, 0.6364], ["O", 0.0646, 0.0127, 0.7661], ["Zn", 0.4884, 0.4251, 0.8378], ["B", 0.2893, 0.7867, 0.9492], ["B", 0.7027, 0.1011, 0.7519], ["O", 0.9939, 0.9872, 0.6356], ["Zn", 0.2567, 0.0691, 0.8315], ["O", 0.7039, 0.5305, 0.8186], ["O", 0.4503, 0.2163, 0.7301], ["O", 0.6805, 0.3553, 0.9649], ["O", 0.3389, 0.1745, 0.9647], ["O", 0.6196, 0.5272, 0.7275], ["O", 0.8318, 0.4965, 0.6782], ["O", 0.0821, 0.0817, 0.8173], ["O", 0.9077, 0.5024, 0.8107], ["B", 0.7806, 0.4538, 0.8232], ["O", 0.0395, 0.3794, 0.9203], ["O", 0.1959, 0.8193, 0.9643], ["B", 0.7653, 0.66, 0.8009], ["O", 0.672, 0.6748, 0.7832], ["O", 0.6481, 0.1748, 0.7351], ["O", 0.7039, 0.3647, 0.6358], ["O", 0.859, 0.3027, 0.8752], ["O", 0.4895, 0.0176, 0.637], ["B", 0.764, 0.4879, 0.9506], ["Zn", 0.9902, 0.1395, 0.8458], ["Zn", 0.5499, 0.9797, 0.7091], ["O", 0.3212, 0.5504, 0.8815], ["Zn", 0.4874, 0.1061, 0.7904], ["O", 0.3687, 0.3449, 0.6744], ["O", 0.1171, 0.8035, 0.827], ["O", 0.2703, 0.4172, 0.8375], ["Zn", 0.6435, 0.1885, 0.6556], ["O", 0.5118, 0.0176, 0.9647], ["O", 0.1345, 0.9959, 0.8702], ["B", 0.5357, 0.5779, 0.7141], ["O", 0.3257, 0.1724, 0.6361], ["O", 0.1433, 0.3409, 0.9634], ["O", 0.3358, 0.6938, 0.9643], ["Zn", 0.4856, 0.153, 0.9423], ["O", 0.0186, 0.4804, 0.9653], ["O", 0.3278, 0.8236, 0.9219], ["B", 0.4685, 0.6255, 0.8831], ["O", 0.9087, 0.7553, 0.8002], ["B", 0.2729, 0.4089, 0.8056], ["B", 0.2559, 0.2406, 0.6555], ["Zn", 0.177, 0.1697, 0.9449], ["O", 0.8341, 0.1626, 0.6376], ["O", 0.5534, 0.614, 0.8612], ["O", 0.8136, 0.1361, 0.9653], ["Zn", 0.2785, 0.7692, 0.8328], ["O", 0.6645, 0.8452, 0.6377], ["O", 0.8159, 0.6208, 0.9639], ["O", 0.3104, 0.7144, 0.7455], ["O", 0.537, 0.5895, 0.6841], ["O", 0.2311, 0.9918, 0.7355], ["B", 0.3945, 0.6984, 0.7248], ["O", 0.4842, 0.2082, 0.904], ["O", 0.1659, 0.3987, 0.7894], ["Zn", 0.0201, 0.4952, 0.8874], ["O", 0.6028, 0.3134, 0.7711], ["O", 0.2444, 0.1867, 0.9041], ["O", 0.798, 0.4796, 0.9224], ["B", 0.4693, 0.4731, 0.6642], ["O", 0.0761, 0.6532, 0.697], ["O", 0.4328, 0.877, 0.8623], ["O", 0.1894, 0.3075, 0.6375], ["O", 0.8038, 0.7746, 0.7252], ["O", 0.7156, 0.6022, 0.8932], ["O", 0.4545, 0.6121, 0.7318], ["B", 0.2026, 0.0324, 0.7638], ["B", 0.8111, 0.0907, 0.6646], ["B", 0.7718, 0.6393, 0.7262], ["O", 0.3199, 0.661, 0.6385], ["B", 0.5031, 0.0134, 0.8509], ["B", 0.7212, 0.008, 0.9506], ["O", 0.3952, 0.404, 0.7986]]}, "definitions": "The barrier for holes is the channel's valence edge less the insulator's, and that for electrons is the insulator's conduction edge less the channel's. By our own rule, the glass's valence edge passes over one filled level for every 20 anions, which in oxides usually puts it 0.2 to 0.7 eV under the highest, and with nitrogen can put it further. Its conduction edge passes over up to as many empty levels that are spread over fewer than ten atoms.", "run_times": ["r²SCAN and HSE06 on the channel's crystal (8 atoms): 8 s on 16 vCPUs (Intel Xeon).", "melt, quench and vibrations of the glass with PET-MAD, 6 runs (138 atoms): 1,757 to 4,021 s each on 4 vCPUs (AMD EPYC, Intel Xeon).", "r²SCAN relaxation of the glass in the DFT code, 6 runs (138 atoms): 434 to 750 s each on 16 vCPUs (Intel Xeon).", "levels of the glass in the DFT code, once with HSE06 and twice with dielectric-dependent PBE0, 6 runs (138 atoms): 511 to 1,264 s each on 16 vCPUs (Intel Xeon).", "melt and quench of the insulator on the channel with PET-MAD, 10 runs (302 atoms): 878 to 2,136 s each on 16 vCPUs (AMD EPYC, Intel Xeon).", "r²SCAN relaxation of the stack in the DFT code, 10 runs (398 atoms): 203 to 544 s each on 16 vCPUs (Intel Xeon)."]}